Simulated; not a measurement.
{"formula": "RuBi4Br2", "space_group": "C2/m", "property": "large polarons", "method": {"name": "r²SCAN+rVV10, by Fröhlich's model and Feynman's solution of it, from the band masses, the Born charges and the vibrations at Γ, with the response to a field in r²SCAN", "program": "dft", "known_error": "In our tests on six simple semiconductors and halides, the electrons' coupling lay within 20% of the value that follows from measurements in five (listed by Devreese, arXiv:cond-mat/0004497) and was half of it in CuCl (whose measured phonon we took from memory), and holes, edges of d or f bands and compounds of Pb, Bi or Po weren't tested."}, "notes": ["Spin–orbit coupling is left out. Where an edge is made of the levels of Bi or Br, other than s levels, it can change that carrier's mass severalfold, and the other values change with the mass.", "Masses are in electron masses, at the polar phonons' energy from each band edge, and α is the Fröhlich coupling. The model leaves out short-range forces, which can trap a carrier whatever its α.", "Here k is in the reciprocal vectors of the cell that is given.", "The remaining notes are on the crystal's structure and ground state.", "The ground state's two gaps alone don't show whether spin–orbit coupling has inverted the bands.", "Without spin–orbit coupling, the gap in r²SCAN+rVV10 of a compound of Pb, Bi or Po can be far wider than the real one, as it is in PbTe and Bi₂Te₃."], "caution": "Some of these results are doubtful; see the notes after them.", "structure": {"cell": {"a": 15.911, "b": 6.766, "c": 10.589, "beta": 129.49}, "sites": [["Ru", "4g", 0, 0.2092, 0], ["Bi", "4i", 0.0874, 0, 0.2843], ["Bi", "4i", 0.1723, 0, 0.0632], ["Bi", "4i", 0.3366, 0, 0.7788], ["Bi", "4i", 0.444, 0, 0.1377], ["Br", "4i", 0.1035, 0, 0.7274], ["Br", "4i", 0.3252, 0, 0.4288]], "relaxed_in": "r²SCAN+rVV10", "starting_structure": "a calculated one from the Materials Project"}, "values": {"electron_frohlich_coupling": 0.993, "electron_polaron_binding_meV": 16, "electron_polaron_mass_m_e": null, "hole_frohlich_coupling": null, "hole_polaron_binding_meV": null, "hole_polaron_mass_m_e": null, "mean_longitudinal_polar_phonon_meV": 16}, "ground_state": {"method": "r²SCAN+rVV10", "program": "dft", "energy_above_hull_meV_per_atom": 0, "magnetic_order": "none"}, "notes_on_the_results": {"notes": ["ε∞ is 10.31 and ε₀ is 17.5, and 1/ε∞ − 1/ε₀, as a mean over directions, is 0.0396. The longitudinal polar modes that screen most lie between 6 and 26 meV. One mean stands for them only roughly.", "Electrons, at the zone-boundary point k = (1, 0, −0.5): the conductivity mass is 0.53, and α uses ⟨√m⟩² = 0.73. Summed over the polar modes, α is 0.99, and with a mean phonon of 16 meV the length √(ħ/2mω) is 18.1 Å. The polaron is bound by 16.0 meV, and its mass is 0.68. With the band's anisotropy, the coupling adds to the polaron's mass, to first order, as α = 1.38 would in a round band. By direction and band, the masses run from about 0.26 to 5.6 or more, so one mass stands for them only roughly. The conductivity mass and the polaron's mass are unsure, since they depend on how the band is interpolated and averaged between the calculated directions. So the polaron's mass counts as no value.", "Holes, at the zone-boundary point k = (1, 0, 0): the conductivity mass is 2.9, and α uses ⟨√m⟩² = 5.5. Summed over the polar modes, α is 2.77, and with a mean phonon of 16 meV the length √(ħ/2mω) is 6.6 Å. The polaron is bound by 45.5 meV, and its mass is 8.4. With the band's anisotropy, the coupling adds to the polaron's mass, to first order, as α = 4.95 would in a round band. By direction and band, the masses run from about 0.95 to 41 or more, so one mass stands for them only roughly. The conductivity mass and the polaron's mass are unsure, since they depend on how the band is interpolated and averaged between the calculated directions. The band is no ellipsoid, and by a rough estimate its warping could change the polaron's mass by over a fifth. None of these numbers for the holes counts as a value, since in r²SCAN+rVV10 another valley at a point near k = (0.86, 0, −0.63), or a flat stretch of the band, lies within 0.05 eV of their edge, and the model leaves that out.", "Each band within 0.12 eV of an edge is calculated out to 0.4 Å⁻¹ from it, and interpolated smoothly between the calculated directions. The conductivity mass is from the carriers' mean squared speed in those bands, by Boltzmann's weights. Their kT is set to two fifths of the phonons' energy, so that a parabolic band's current would be carried at that energy.", "For the coupling and the range of masses, a band is taken as a parabola in each direction, which understates α and the polaron's mass where it flattens further out. Where it doesn't reach the phonons' energy, the parabola is fitted where it comes nearest to that, and is rough. In the coupling, a split-off band counts by its Boltzmann factor at 300 K, or is left out if it's over 0.04 eV away and flat in some direction. A polaron's mass is the conductivity mass times the factor that Feynman's whole solution gives for the ellipsoid that best fits its band.", "With so narrow a calculated gap, ε∞ and a light band's mass can be far off, and the polarons' values with them.", "Spin–orbit coupling may invert the bands, and these values, which leave it out, could then be far off."]}, "run_times": {"this_property": ["r²SCAN+rVV10 finite-difference Γ-point phonons with their ground state (14 atoms, 96 k-points): 7.1 min on 16 vCPUs (Intel Xeon).", "r²SCAN DFPT permittivity and Born charges with their ground state (14 atoms, 96 k-points, further k-points of its own for the field's response): 5.0 min on 16 vCPUs (Intel Xeon).", "r²SCAN+rVV10 single point with band energies, 4 runs (14 atoms, 60 k-points): from 7 s (bands at 10 k-points) to 51 s (bands at 105 k-points) on 16 vCPUs (Intel Xeon), summing to 1.9 min.", "Together these used 3.7 vCPU-hours."]}}